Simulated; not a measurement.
{"formula": "Fe3Al2Si", "space_group": "P-3m1", "property": "electric field gradients and quadrupole couplings", "method": {"name": "r²SCAN", "program": "dft", "known_error": "In our tests on 74 crystals, none a known magnet or with a U, 83 quadrupole couplings lay typically 10% from the measured ones, but small ones can be far off, and in four salts with nearly degenerate d orbitals Fe's Mössbauer splittings were mostly 1.6 to 3 times too large."}, "notes": ["The gradients are for atoms at rest. Vzz is the tensor's principal value of largest size. A coupling is the size of eQVzz/h, for the isotope's tabulated quadrupole moment Q (Stone, IAEA, INDC(NDS)-0833, 2021). A site's number counts its element's sites in the structure's order.", "The gradients are those of the magnetic state, whose order, uneven filling of the orbitals or slight distortion can give a site a gradient or an asymmetry that the structure's symmetry forbids. Where it makes a site's atoms differ, the largest is given. An NQR line leaves out the hyperfine field of that order, which would split it.", "The remaining notes are on the crystal's structure and ground state.", "r²SCAN puts the magnetic metals Cr, Fe and Co too low in energy beside many of their compounds, so one that has been made can seem unstable, most of all where that element is among its competing phases.", "r²SCAN can give a metal moments that are too large, or that the real one lacks, and can choose the wrong order."], "caution": "Some of these results are doubtful; see the notes after them.", "structure": {"cell": {"a": 3.974, "c": 4.907}, "sites": [["Fe", "1a", 0, 0, 0], ["Fe", "2d", "1/3", "2/3", 0.3474], ["Al", "2d", "1/3", "2/3", 0.8432], ["Si", "1b", 0, 0, 0.5]], "relaxed_in": "r²SCAN", "starting_structure": "a calculated one from the Alexandria database"}, "values": {"sites": {"Fe1": {"Vzz_1e21_V_per_m2": 2.21, "asymmetry": 0.09}, "Fe2": {"Vzz_1e21_V_per_m2": -3.74, "asymmetry": 0.87}, "Al": {"Vzz_1e21_V_per_m2": 0.27, "asymmetry": 0.27, "Vzz_axis": "at 64° to its shortest bond (to Fe)", "isotope": "27Al", "quadrupole_coupling_size_MHz": 0.963, "highest_NQR_line_MHz": 0.285}, "Si": {"Vzz_1e21_V_per_m2": 1.33, "asymmetry": 0.62}}}, "ground_state": {"method": "r²SCAN", "program": "dft", "energy_above_hull_meV_per_atom": 66, "magnetic_order": "antiferromagnetic", "kind_of_order_is_decided_in_this_method": false}, "notes_on_the_results": {"notes": ["By Löwdin's projections, Al's p orbital along the axis of Vzz holds 0.79 electrons, and the two across it 0.80 each on average. These counts move charge from anions to cations, so they compare only between sites with like neighbours, and to about 0.03 electron. In our tests an imbalance of under 0.2 electron followed the gradient poorly.", "At Fe1, Fe2 and Si, a coarser mesh of k-points may change the gradient by up to a quarter, or by 0.04 × 10²¹ V/m² where it is small.", "Where the asymmetry is near 1, Vzz's sign and axis say little.", "The remaining notes are on the crystal's structure and ground state.", "The magnetic order is undecided, since the lowest states are too close to rank with confidence.", "In its magnetic order, a distortion strains the crystal by up to 1.7% and shifts atoms by up to 0.05 Å, which is averaged out in the structure that is given."]}, "run_times": {"this_property": ["r²SCAN single point with electric field gradients, 2 runs (12 atoms, spin-polarised): 19 s (640 k-points) and 59 s (1,386 k-points) on 16 vCPUs (AMD EPYC).", "r²SCAN single point (12 atoms, 960 k-points, spin-polarised): 51 s on 16 vCPUs (AMD EPYC).", "Together these used 34 vCPU-minutes."]}}